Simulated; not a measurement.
{"formula": "Li2PtPoO6", "space_group": "Pnn2", "property": "spin–orbit splittings at the band edges", "method": {"name": "r²SCAN with spin–orbit coupling", "program": "dft", "known_error": "In our tests on 11 semiconductors with no atom heavier than tellurium, r²SCAN's split-off energies were typically 5% under the measured ones (in Carrier and Wei, arXiv:cond-mat/0403409), while its gaps are usually too narrow, and its spin splittings have had only one test against measurement (Sakano et al., arXiv:1205.3005)."}, "notes": ["The bands, and so the gap, were made self-consistent with spin–orbit coupling, with no atom moved.", "Coordinates of k are in the reciprocal axes of the conventional cell.", "The remaining notes are on the crystal's structure and ground state.", "Nearly all the compounds of Po from which the hull is built are copies of like elements' compounds, so a missing competing phase is likelier than usual."], "caution": "Some of these results are doubtful; see the notes after them.", "values": {"r²SCAN_gap_without_the_coupling_eV": 0.64, "r²SCAN_gap_with_the_coupling_eV": 0.63, "valence_top_at": "near k = (0.44, 0.5, 0.5)", "conduction_bottom_at": "near k = (0.02, 0, 0)", "valence_spin_splitting_meV": 25, "valence_spin_splitting_coefficient_α_eV_Å": 0.16, "conduction_spin_splitting_meV": 8, "conduction_spin_splitting_coefficient_α_eV_Å": 0.2}, "structure": {"cell": {"a": 4.884, "b": 5.322, "c": 8.599}, "sites": [["Li", "2a", 0, 0, 0], ["Li", "2b", 0, 0.5, 0.3954], ["Pt", "2a", 0, 0, 0.6024], ["Po", "2b", 0, 0.5, 0.79], ["O", "4c", 0.2073, 0.32, 0.6051], ["O", "4c", 0.2138, 0.8381, 0.7704], ["O", "4c", 0.2379, 0.8234, 0.4447]], "relaxed_in": "r²SCAN", "starting_structure": "a guess, made by putting other elements into another crystal's structure, with its cell estimated from like compounds, by learned potentials and a fit to DFT's volumes"}, "ground_state": {"method": "r²SCAN", "program": "dft", "energy_above_hull_meV_per_atom": 14, "magnetic_order": "none"}, "notes_on_the_results": {"notes": ["r²SCAN's gap with the coupling, 0.63 eV, is well under HSE06's with spin–orbit coupling, 1.62, which can make the spin splittings many times too large.", "Without the coupling, the valence edge at the zone-boundary point k = (0.5, 0.5, 0.5) has three levels within 365 meV. With it, the second pair of levels there lies 127 meV lower than the first, and the third 454 meV lower. The closest fit to one threefold level has a split-off energy of 254 meV. That doesn't count as a value, since levels so far apart may be unrelated, and fit by chance.", "Without the coupling, the conduction edge isn't a threefold level that lies clear of the other bands, so it gets no split-off energy.", "Spins at the valence edge: the band's two branches lie 25 meV apart. The edge lies 0.080 Å⁻¹ from the zone-boundary point k = (0.5, 0.5, 0.5), where time reversal makes them meet, and 6.4 meV higher than the band there. Near that point they part by 2αk, with a linear coefficient α of 0.16 eV Å along [1 0 0], 0.06 along [0 1 0], and next to nothing at right angles to both. The spins keep mostly to one axis, along [0 1 0]. Their component along it makes up 90% of their squared length, with each direction of k weighted by its splitting squared. Rashba's pattern makes up 20% of the spins' squared length, with the same weights.", "Spins at the conduction edge: the band's two branches lie 8.1 meV apart. The edge lies 0.020 Å⁻¹ from Γ, where time reversal makes them meet, and 2.1 meV lower than the band there. Near Γ they part by 2αk, with a linear coefficient α of 0.20 eV Å along [1 0 0], 0.17 along [0 1 0], and next to nothing at right angles to both. The spins turn the opposite way to k as k goes round the point, in Dresselhaus's pattern. Their component along any one axis makes up at most 59% of their squared length, with each direction of k weighted by its splitting squared. Rashba's pattern makes up 1% of the spins' squared length, with the same weights.", "The remaining notes are on the crystal's structure and ground state.", "In our tests on compounds of Rh, Ir, Pd, Pt or Au with oxygen or a halogen, so narrow a gap in r²SCAN was typically 45 to 65% narrower than HSE06's, which may itself be too wide."]}, "run_times": {"this_property": ["r²SCAN+SOC single point with band energies (20 atoms, 64 k-points, with a search for the band edges over many further k-points): 7.4 min on 16 vCPUs (Intel Xeon)."]}}